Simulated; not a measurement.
{"formula": "V2MnPd6", "space_group": "C2/m", "property": "magnetic ground state among collinear orders", "method": {"name": "r²SCAN", "program": "dft", "known_error": "On metals of V to Ni other than oxides and halides in our tests, it told rightly whether a magnet has a net moment or is an antiferromagnet in 82 of 96, made strong magnets' net moments 14% too large on average, and gave moments to 13 of 22 that have no magnetic order. Its competing phases and elements may have used any of our builds. Put on one zero, their energies agreed within 0.13 meV per atom in nine of ten, but about one magnetic run in fifty ended in another state."}, "notes": ["The moments are spins alone, and a site's is that within a sphere whose radius is about 0.4 of its atom's shortest bond.", "A label such as Pd1 counts that element's sites, in the structure's order.", "The polarisation is averaged over about 0.1 eV, and is negative since it favours the spin of the negative moments.", "Moments that are too large can reverse the polarisation's sign, as they do in iron.", "In our tests r²SCAN made most magnetic metals' net moments too large, a few by over half. A weak moment can be several times too large, and even a large one may not be real."], "caution": "Some of these results are doubtful; see the notes after them.", "structure": {"cell": {"a": 8.623, "b": 3.932, "c": 8.177, "beta": 107.29}, "sites": [["V", "4i", 0.3252, 0, 0.7698], ["Mn", "2a", 0, 0, 0], ["Pd", "4i", 0.0013, 0, 0.3241], ["Pd", "4i", 0.3345, 0, 0.446], ["Pd", "4i", 0.3363, 0, 0.1043]], "relaxed_in": "r²SCAN", "starting_structure": "a calculated one from the Alexandria database"}, "values": {"magnetic_order": "ferrimagnetic", "kind_of_order_is_decided_in_this_method": true, "net_moment_μB_per_formula_unit": 0.02, "magnetisation_T": 0.002, "site_moments_μB": {"V": -1.95, "Mn": 3.94, "Pd1": 0.09, "Pd2": 0.05, "Pd3": 0.13}, "spin_polarisation_at_fermi_level_percent": -63, "list_of_orders": [{"order": "spins opposed in half of the Mn–V pairs at 2.95 Å, all at 3.70 Å and 5/6 of the V–V pairs at 5.89 Å", "energy_meV_per_magnetic_atom": -105}, {"order": "spins opposed in half of the Mn–V pairs at 2.95 Å, none at 3.70 Å and none of the V–V pairs at 5.89 Å", "energy_meV_per_magnetic_atom": -90}, {"order": "the ground state's order (spins opposed in all of the Mn–V pairs at 2.95 Å, all at 3.70 Å and none of the V–V pairs at 5.89 Å)", "energy_meV_per_magnetic_atom": -88}, {"order": "parallel spins (1.0 μB on V)", "energy_meV_per_magnetic_atom": 0}]}, "ground_state": {"method": "r²SCAN", "program": "dft", "energy_above_hull_meV_per_atom": 68}, "notes_on_the_results": {"notes": ["By their coarse meshes of k-points, the list's energies can be several meV off.", "Spins are opposed in all of the Mn–V pairs at 2.83 Å and in all at 3.81 Å.", "This is the lowest state found from eight collinear starts. The list's distances and energies, per V or Mn atom, are from rougher runs with fewer k-points, on the structure to which parallel spins first relaxed. The lowest of them had no final run. The list leaves out further states, from −84 up."]}}